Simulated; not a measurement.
{"formula": "Ba2AlUS6", "space_group": "Fm-3m", "property": "Bader charges", "method": {"name": "r²SCAN, with Bader's analysis of the density", "program": "our DFT code", "known_error": "In our tests on over 100 crystals, our DFT code's and VASP's mean charges of an element differed by 0.01 e in the median, and by about 0.3 e at most, in perchlorates, where our DFT code's match a calculation with all the electrons."}, "notes": ["A Bader charge is not an oxidation state: in a salt it's usually smaller, and in an alloy it also counts how the atoms share the space.", "Our own script averages the atoms' charges, and gives any maximum of the density on a bond between two like atoms of a non-metal or metalloid to those atoms.", "The values leave out spin–orbit coupling.", "The remaining notes are on the crystal's structure and ground state.", "A partly filled 5f shell has several states in r²SCAN, and a calculation can end in one that is up to 0.1 eV per atom above the lowest, with another gap and another ranking of the magnetic orders.", "The ground state's moments on uranium are the spins alone, without the orbital moments that spin–orbit coupling brings. The real moments on uranium, and their order, may be quite different, or they may vanish.", "r²SCAN puts the filled 5f levels of uranium too high and the empty ones too low, so the real gap may be much wider than r²SCAN's.", "r²SCAN can choose the wrong magnetic order, or give one to a crystal that really has none."], "values": {"mean_charges_e": {"Ba": 1.57, "Al": 2.39, "U": 2.13, "S": -1.28}, "mean_basin_volumes_Å3": {"Ba": 27.2, "Al": 4.5, "U": 17.5, "S": 28.1}}, "structure": {"cell": {"a": 9.933}, "sites": [["Ba", "8c", 0.25, 0.25, 0.25], ["Al", "4a", 0, 0, 0], ["U", "4b", 0.5, 0.5, 0.5], ["S", "24e", 0.2409, 0, 0]], "relaxed_in": "r²SCAN", "starting_structure": "a calculated one from the Alexandria database"}, "ground_state": {"method": "r²SCAN", "program": "our DFT code", "energy_above_hull_meV_per_atom": 31, "magnetic_order": "antiferromagnetic"}, "run_times": {"this_property": ["Our DFT code, r²SCAN single point with Bader charges (20 atoms, 108 k-points, spin-polarised): 43 s on 16 vCPUs (Intel Xeon)."]}}